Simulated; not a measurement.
{"material": "amorphous Si₉₅Mg₅ oxynitride with 16% N", "nominal_atomic_percent": {"Mg": 1.78, "N": 10.3, "O": 54.06, "Si": 33.86}, "how_its_cells_were_made": "The learned potential PET-MAD-S 1.6 cooled 6 melts of about 98 atoms (starting temperature 3900 to 4400 K) at 85 to 96 K/ps, with its pressure corrected to DFT's, to 45% of their starting temperature, and then to 300 K in a few ps. VASP, in r²SCAN+rVV10 without spin, then relaxed each glass's atoms and volume at 0 K. Springs kept the hot anions from pairing. So fast a quench leaves more disorder than a real glass has, and the composition may really crystallise or unmix.", "cell": "Number 2 of 6. One cell's values scatter about the glass's.", "atoms_in_the_cell": {"Mg": 2, "N": 10, "O": 53, "Si": 33}, "structure": {"method": "A learned potential's quench, last relaxed in r²SCAN+rVV10 by our DFT code.", "cubic_cell_side_angstrom": 11.02, "positions_angstrom": {"Mg": [[0.04, 8.16, 10.5], [6.32, 5.48, 2.88]], "N": [[1.52, 5.2, 0.71], [7.47, 4.63, 1.4], [9.89, 1.1, 3.03], [8.9, 9.33, 2.45], [9.07, 6.4, 2.86], [5.5, 5.2, 4.75], [1.57, 8.43, 3.72], [2.67, 6.83, 10.33], [10.57, 0.09, 8.95], [8.08, 6.68, 9.21]], "O": [[6.68, 8.92, 9.8], [2.95, 6.19, 4.81], [1.44, 3.53, 2.82], [8.71, 3.68, 3.55], [1.27, 8.04, 1.09], [1.1, 8.88, 8.98], [6.51, 1.81, 8.18], [1.72, 11.01, 10.6], [7.23, 1.43, 3.42], [9.49, 0.21, 0.54], [5.17, 6.81, 9.09], [2.96, 10.0, 2.03], [6.35, 4.69, 9.86], [0.37, 6.91, 7.39], [3.44, 1.37, 1.09], [1.35, 8.95, 6.27], [3.68, 4.66, 6.86], [3.25, 6.82, 2.27], [2.18, 11.01, 8.04], [3.09, 1.95, 9.61], [8.04, 6.29, 5.31], [1.89, 4.6, 8.92], [1.14, 4.63, 6.43], [6.69, 7.57, 3.08], [5.54, 0.29, 10.15], [6.52, 5.52, 7.29], [5.69, 10.33, 7.75], [7.77, 7.51, 0.72], [0.04, 10.54, 4.89], [10.25, 4.14, 1.51], [7.98, 0.22, 9.5], [10.86, 6.18, 9.89], [6.04, 7.69, 5.74], [2.55, 1.17, 3.51], [8.91, 4.27, 10.09], [9.79, 5.01, 7.74], [0.36, 10.28, 2.02], [2.96, 7.5, 7.8], [4.18, 1.39, 7.19], [4.95, 0.42, 3.09], [3.22, 3.51, 4.62], [1.98, 2.54, 7.39], [9.25, 1.7, 5.29], [6.55, 9.87, 4.3], [10.09, 8.09, 4.93], [10.43, 5.59, 5.13], [7.11, 2.42, 10.77], [6.07, 0.96, 5.62], [4.31, 8.41, 3.99], [1.16, 2.55, 0.39], [0.77, 2.12, 4.93], [4.12, 9.1, 9.59], [9.3, 8.99, 10.17]], "Si": [[8.92, 4.71, 2.27], [3.5, 0.46, 2.43], [9.4, 6.66, 4.53], [9.41, 10.77, 10.02], [3.01, 7.46, 3.81], [9.39, 5.53, 9.22], [10.62, 1.04, 4.61], [5.68, 0.84, 7.16], [5.51, 9.91, 9.32], [3.9, 4.88, 5.23], [8.21, 7.87, 2.25], [6.8, 1.27, 9.7], [8.67, 2.06, 3.77], [1.53, 9.27, 2.23], [1.46, 5.59, 10.07], [0.44, 8.98, 4.93], [6.5, 5.92, 8.84], [6.19, 0.41, 4.11], [10.89, 5.53, 6.66], [7.94, 8.05, 10.24], [0.8, 3.79, 1.39], [5.9, 8.41, 4.3], [2.01, 2.61, 4.02], [1.06, 10.6, 9.13], [2.3, 6.7, 0.99], [7.45, 4.01, 10.87], [2.89, 1.43, 8.09], [2.26, 4.1, 7.42], [6.5, 6.11, 5.79], [9.76, 10.68, 2.06], [1.47, 8.07, 7.58], [2.31, 1.47, 10.96], [3.77, 7.56, 9.22]]}}, "density": {"method": "The volume that VASP's r²SCAN+rVV10 gave after the learned potential's quench.", "known_error": "It was 4% from the measured density (root mean square) in 45 oxide glasses and dense films.", "g_per_cm3": 2.44}, "thermal_conductivity": {"method": "Calculated by the harmonic theory of Allen and Feldman, in r²SCAN+rVV10 without spin, by our plane-wave PAW DFT code. That relaxed the cell's atoms again at its volume, to 0.003 eV/Å, and found its force constants by perturbation theory, at 500 eV and Γ. They were interpolated to 4×4×4 wavevectors, with the long-ranged forces of the Born charges. A mode's diffusivity sums its couplings to the others by the heat flux, and we gave that sum's delta function a Gaussian's standard deviation of 1.6 meV, which is four spacings of the lower half of the modes. The modes have Bose–Einstein statistics, and the structure is frozen at every temperature. Anharmonicity, the long free paths of sound waves, any electrons' heat and a film's interfaces are left out.", "known_error": "It usually reads low, and it failed its check on films. For about 55 bulk oxide glasses at room temperature, it gave a median 0.8 of the measured value, and 0.65 to 1.1 for eight in ten. About a quarter of those were measured as diffusivities, which we multiplied by our own heat capacities. For 19 oxide and nitride films the median was 0.8 too, but that range was 0.5 to 1.6, and it predicted the changes between one laboratory's films no better than assuming none. In–Zn and In–Ga–Zn oxides read 0.45 to 0.75, and no oxide of Hf or Zr could be checked. Other temperatures are nearly unchecked, and the cold values can be much lower still, as Si₃N₄'s was at 100 K.", "at_300_k_w_per_m_k": 1.03, "along_x_y_and_z_at_300_k_w_per_m_k": [1.08, 1.02, 0.98], "by_temperature_w_per_m_k": {"100 K": 0.468, "150 K": 0.679, "200 K": 0.831, "250 K": 0.942, "300 K": 1.03, "400 K": 1.14, "500 K": 1.22, "600 K": 1.26}}, "dielectric_response": {"method": "Perturbation theory in r²SCAN+rVV10 by our DFT code, on a shifted 2×2×2 mesh, with the ions' part from the harmonic modes at Γ. One soft mode can dominate that part in a cell.", "known_error": "These weren't themselves checked against measurements. In 356 oxide cells both constants were a median 2% above those of a method in VASP, whose static constant erred by about 25% against measured oxides. That one was 1.6 to 1.8 times too high for five of nine films with much La or Zr, and only 0.4 to 0.6 of the four highest measured constants, those of Nb₂O₅, SrTa₂O₆, LaLuO₃ and a bismuth borate.", "electronic_dielectric_constant": 2.46, "static_dielectric_constant": 4.75, "mean_born_charges_e": {"Mg": 1.99, "N": -1.97, "O": -1.7, "Si": 3.21}}, "run_times": ["r²SCAN+rVV10 relaxation, perturbation theory with a field and Allen–Feldman sums in our DFT code (98 atoms): 373 s on 16 vCPUs (AMD EPYC)."]}